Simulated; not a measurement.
{"material": "amorphous SiO₂/largely crystalline HfO₂ with an oxide layer of 75% Rb and 25% Nb", "family": "dipole layers between amorphous silica and largely crystalline hafnia", "design": {"dopant": "Nb", "codopant": "Rb", "share": 75}, "added_cations_1e14_per_cm2": {"Nb": 1.81, "Rb": 5.44}, "method": "Learned potentials made this structure. NEP89 quenched the two films, and PET-MAD relaxed them, and then, with every mass set to 25 u, melted the middle of the stack at 5000 K, held it at 3200 K for 4.5 ps, cooled it to 1400 K in 9 ps and then to 100 K, and relaxed it. r²SCAN at 500 eV (PAW, Γ point, dipole correction) then relaxed it for up to 12 steps, towards 0.12 eV/Å. Atoms tagged 0 stayed where the potentials put them, and those tagged 2 moved as one body. The undoped stacks' and crystalline oxides' values were calculated beforehand in the DFT code, with the same PAW files. A threshold shift is the vacuum step of a blank, which is the same stack with a layer of HfO₂, less this stack's.", "check_against_measurements": "This method missed its check: for six elements, differences between mean shifts were 0.32 V off, where 0.25 was allowed and predicting no change gives 0.44. That supports a large change's direction, and not its size. The other quantities are unchecked. No measured shift was compared for Nb. No measured shift was compared for Rb.", "limits": "There is no silicon channel, gate metal or fixed charge, and the layer was put at the interface by hand. The potentials have no explicit long-range electrostatics. PET-MAD's energies favour large dipoles more than r²SCAN's do, so it probably exaggerates differences between layers. The slab's free faces can set its gap. The melt's height is fixed by an assumed volume for each oxide, which the added thickness mostly repeats.", "note": "This is one small glass. Its step scatters from glass to glass by 0.6 to 1.2 V, depending on the layer, so only the mean of many is a prediction. A state's shares are as the DFT code divides it among the atoms, and another division would give other shares.", "zero_of_the_shifts": "The blank only adds HfO₂ to HfO₂, which should shift nothing, yet its vacuum step lies 0.26 ± 0.05 V from that of the stack with no layer, for an unknown cause. So the zero of these shifts is unsure by about that much, and those from the blank were mostly more negative than the measured ones.", "threshold_shift_of_all_cells_V": {"mean": -1.664, "standard_error": 0.115, "cells": 126, "mean_from_the_stack_with_no_layer": -1.396}, "r2SCAN": {"vacuum_step_hafnia_less_silica_eV": 0.921, "slab_gap_eV": 3.157, "highest_filled_state_shares": {"Si": 0.0, "O": 0.95, "Hf": 0.05, "Nb": 0.0, "Rb": 0.0}, "lowest_empty_state_shares": {"Si": 0.31, "O": 0.67, "Hf": 0.0, "Nb": 0.01, "Rb": 0.02}, "threshold_shift_V": -2.162, "largest_force_left_eV_per_angstrom": 0.066, "dopants": {"Nb": {"effective_coordination_number": 3.89, "oxygen_bond_angstrom": 1.863, "share_of_its_oxygens_on_Si": 0.44, "share_of_its_oxygens_on_Hf": 0.33}, "Rb": {"effective_coordination_number": 6.38, "oxygen_bond_angstrom": 2.954, "share_of_its_oxygens_on_Si": 0.64, "share_of_its_oxygens_on_Hf": 0.39}}, "Si_O_Si_bridges": 45, "oxygens_on_one_Si": 7, "O_O_bonds": 0}, "structure_from_the_learned_potentials": {"cell_angstrom": [10.5, 10.5, 29.0], "elements": "Si Si O O O O Si Si O Si Si Si O O Si O O O O O Si Si Si O Si Si O O Si Si O Si O O O O O Si Si O O O O O O O O O O O Si O Si O O O Si O O O Si O O O O O O O O Si Si O O O O O Hf Hf Hf O O O Hf O O O O O Hf O Hf O Hf O O O O Hf O O Hf O Hf Hf Hf O O Hf Hf O Hf O O O O O Hf O O O O O Hf Hf Hf O Hf O Hf O O O O O O Hf O O O O O Hf O Hf O Nb O O Rb O O Rb Nb Rb O O Rb Rb Rb O", "tags": "1110111010001000001010101001111100010000111001100100101001011110011001011121111112121222212121211222122211121122221211122121211222111122222211211111111111111111", "positions_angstrom": [[1.699, 0.568, 12.215], [8.143, 1.035, 9.084], [1.679, 5.645, 9.383], [2.651, 1.291, 7.121], [3.994, 8.73, 10.965], [8.948, 9.254, 12.079], [4.944, 7.986, 12.077], [8.625, 1.405, 6.011], [8.179, 6.819, 12.426], [2.862, 2.906, 7.051], [1.826, 6.92, 8.404], [10.411, 3.842, 5.962], [5.48, 6.592, 11.541], [6.499, 3.457, 7.285], [7.624, 4.631, 7.329], [4.256, 3.054, 6.13], [7.015, 5.874, 6.505], [8.949, 10.359, 5.589], [6.35, 8.867, 12.235], [7.37, 8.236, 5.463], [9.186, 0.359, 11.804], [3.783, 0.12, 7.158], [2.713, 4.472, 9.826], [3.461, 9.398, 6.127], [7.75, 8.205, 11.695], [7.291, 8.768, 8.669], [8.755, 1.414, 7.655], [0.334, 5.382, 15.647], [1.814, 5.606, 15.022], [7.484, 3.949, 10.124], [2.841, 5.415, 16.264], [5.132, 4.954, 11.637], [2.096, 7.242, 5.258], [6.136, 8.044, 7.779], [7.091, 1.838, 5.525], [4.161, 3.914, 12.586], [9.135, 4.276, 6.874], [0.604, 6.722, 5.745], [6.324, 7.329, 6.316], [3.176, 3.6, 8.51], [9.13, 3.756, 17.853], [0.137, 0.912, 12.211], [7.587, 2.376, 9.756], [7.843, 4.937, 8.892], [9.776, 2.42, 5.38], [7.622, 8.05, 10.079], [1.819, 8.268, 9.387], [1.421, 3.504, 6.545], [3.222, 7.095, 7.581], [8.45, 4.44, 11.329], [3.409, 7.758, 6.103], [8.639, 8.682, 7.71], [7.899, 5.186, 12.691], [4.869, 7.239, 5.594], [2.48, 1.881, 12.808], [10.0, 7.893, 5.48], [8.78, 8.806, 6.062], [2.248, 0.105, 10.736], [7.026, 10.352, 8.917], [5.958, 4.0, 10.582], [2.59, 3.519, 12.596], [6.342, 4.844, 12.904], [1.95, 3.708, 11.082], [5.224, 0.85, 6.934], [3.758, 9.966, 8.619], [1.896, 7.08, 14.366], [3.899, 5.255, 10.504], [0.204, 5.249, 5.125], [0.657, 6.54, 7.363], [2.946, 9.375, 9.901], [5.748, 2.313, 6.413], [9.178, 0.481, 10.187], [6.33, 0.605, 18.225], [6.461, 2.353, 20.223], [8.051, 2.373, 23.87], [9.087, 2.385, 19.924], [7.6, 6.029, 18.391], [5.125, 4.046, 19.756], [4.936, 7.624, 19.632], [0.97, 7.543, 18.138], [2.348, 9.256, 16.232], [2.801, 5.878, 23.863], [10.201, 7.583, 19.759], [10.492, 2.376, 23.813], [1.142, 0.4, 18.187], [8.053, 5.872, 23.865], [2.794, 9.377, 23.867], [10.446, 7.629, 21.856], [9.197, 7.625, 23.442], [9.121, 5.758, 19.689], [6.61, 9.373, 22.342], [1.06, 2.341, 20.269], [9.198, 0.622, 23.445], [1.129, 5.935, 20.191], [7.723, 4.12, 22.053], [6.478, 4.14, 18.269], [9.115, 9.419, 20.144], [3.944, 0.624, 23.443], [5.196, 0.623, 21.858], [7.726, 0.621, 22.057], [9.192, 4.333, 15.883], [5.197, 7.622, 21.856], [3.944, 7.626, 23.44], [3.947, 4.125, 23.444], [10.373, 0.679, 19.707], [6.306, 9.35, 20.242], [1.261, 4.208, 18.224], [1.361, 5.878, 22.337], [7.701, 9.463, 18.762], [6.319, 7.729, 18.195], [6.611, 5.872, 22.342], [7.724, 7.624, 22.055], [5.196, 4.123, 21.86], [10.448, 0.624, 21.857], [1.137, 9.241, 20.179], [10.493, 5.877, 23.81], [2.265, 5.903, 18.28], [7.558, 2.614, 15.874], [4.066, 2.433, 19.222], [2.474, 7.628, 22.048], [2.476, 0.627, 22.051], [3.838, 9.673, 19.491], [6.61, 2.37, 22.343], [7.73, 2.327, 18.456], [1.358, 9.378, 22.337], [8.847, 0.58, 18.195], [5.018, 0.768, 19.735], [10.488, 9.378, 23.812], [1.361, 2.376, 22.339], [2.799, 2.377, 23.868], [10.104, 2.411, 15.126], [8.786, 7.818, 18.214], [6.312, 5.976, 20.162], [7.92, 5.773, 16.427], [5.235, 9.373, 23.81], [9.198, 4.121, 23.44], [5.241, 2.373, 23.816], [5.243, 5.877, 23.816], [8.046, 9.373, 23.875], [2.475, 4.126, 22.053], [3.86, 5.57, 19.493], [10.425, 4.011, 19.659], [10.447, 4.122, 21.854], [2.196, 9.224, 18.351], [8.521, 10.366, 15.312], [2.939, 9.004, 14.496], [8.737, 4.662, 13.92], [4.275, 7.831, 13.518], [6.242, 8.806, 15.549], [1.949, 4.413, 13.797], [4.175, 10.287, 14.476], [0.58, 6.666, 11.874], [8.561, 1.532, 14.717], [2.156, 2.238, 16.528], [3.546, 7.606, 18.172], [8.168, 1.224, 12.738], [5.404, 1.264, 12.01], [5.423, 4.574, 15.522], [10.025, 8.112, 15.724], [1.773, 9.773, 13.185]]}, "structure_after_r2SCAN": {"cell_angstrom": [10.5, 10.5, 29.0], "elements": "Si Si O O O O Si Si O Si Si Si O O Si O O O O O Si Si Si O Si Si O O Si Si O Si O O O O O Si Si O O O O O O O O O O O Si O Si O O O Si O O O Si O O O O O O O O Si Si O O O O O Hf Hf Hf O O O Hf O O O O O Hf O Hf O Hf O O O O Hf O O Hf O Hf Hf Hf O O Hf Hf O Hf O O O O O Hf O O O O O Hf Hf Hf O Hf O Hf O O O O O O Hf O O O O O Hf O Hf O Nb O O Rb O O Rb Nb Rb O O Rb Rb Rb O", "tags": "1110111010001000001010101001111100010000111001100100101001011110011001011121111112121222212121211222122211121122221211122121211222111122222211211111111111111111", "positions_angstrom": [[1.759, 0.442, 12.239], [8.17, 1.01, 9.088], [1.673, 5.625, 9.36], [2.651, 1.291, 7.121], [4.071, 8.629, 10.862], [9.025, 9.136, 11.994], [5.044, 7.822, 11.912], [8.625, 1.405, 6.011], [8.236, 6.727, 12.423], [2.862, 2.906, 7.051], [1.826, 6.92, 8.404], [10.411, 3.842, 5.962], [5.648, 6.495, 11.263], [6.499, 3.457, 7.285], [7.624, 4.631, 7.329], [4.256, 3.054, 6.13], [7.015, 5.874, 6.505], [8.949, 10.359, 5.589], [6.408, 8.745, 12.155], [7.37, 8.236, 5.463], [9.242, 0.246, 11.752], [3.783, 0.12, 7.158], [2.693, 4.45, 9.828], [3.461, 9.398, 6.127], [7.816, 8.095, 11.643], [7.291, 8.768, 8.669], [8.755, 1.414, 7.655], [0.39, 5.304, 15.484], [1.898, 5.455, 14.912], [7.456, 3.912, 10.087], [2.947, 5.152, 16.091], [5.148, 4.897, 11.575], [2.096, 7.242, 5.258], [6.136, 8.044, 7.779], [7.091, 1.838, 5.525], [4.209, 3.773, 12.486], [9.135, 4.276, 6.874], [0.604, 6.722, 5.745], [6.324, 7.329, 6.316], [3.176, 3.6, 8.51], [9.128, 3.697, 17.739], [0.192, 0.759, 12.209], [7.61, 2.346, 9.735], [7.843, 4.937, 8.892], [9.776, 2.42, 5.38], [7.687, 7.991, 10.022], [1.816, 8.258, 9.373], [1.421, 3.504, 6.545], [3.222, 7.095, 7.581], [8.42, 4.382, 11.282], [3.409, 7.758, 6.103], [8.639, 8.682, 7.71], [7.902, 5.093, 12.661], [4.869, 7.239, 5.594], [2.532, 1.773, 12.787], [10.0, 7.893, 5.48], [8.78, 8.806, 6.062], [2.302, 0.027, 10.747], [7.026, 10.352, 8.917], [5.913, 3.934, 10.488], [2.635, 3.398, 12.516], [6.322, 4.841, 12.858], [1.963, 3.578, 11.01], [5.224, 0.85, 6.934], [3.758, 9.966, 8.619], [2.03, 6.943, 14.292], [3.824, 5.267, 10.567], [0.204, 5.249, 5.125], [0.657, 6.54, 7.363], [2.981, 9.322, 9.89], [5.748, 2.313, 6.413], [9.24, 0.427, 10.134], [6.476, 0.309, 18.011], [6.625, 2.044, 20.004], [8.228, 2.063, 23.66], [9.246, 2.102, 19.652], [7.78, 5.659, 18.24], [5.244, 3.713, 19.564], [5.128, 7.313, 19.431], [1.139, 7.274, 17.942], [2.708, 9.073, 16.099], [2.978, 5.568, 23.653], [10.354, 7.301, 19.561], [10.669, 2.066, 23.602], [1.259, 0.049, 17.945], [8.23, 5.562, 23.654], [2.971, 9.067, 23.657], [10.623, 7.319, 21.646], [9.374, 7.315, 23.232], [9.28, 5.502, 19.592], [6.787, 9.063, 22.132], [1.211, 2.045, 20.036], [9.375, 0.312, 23.234], [1.306, 5.635, 19.976], [7.9, 3.81, 21.843], [6.547, 3.822, 18.048], [9.281, 9.124, 19.908], [4.121, 0.314, 23.232], [5.373, 0.313, 21.648], [7.902, 0.311, 21.846], [9.312, 4.17, 15.766], [5.374, 7.312, 21.645], [4.121, 7.316, 23.229], [4.124, 3.815, 23.234], [10.525, 0.391, 19.484], [6.486, 9.04, 20.02], [1.317, 3.945, 17.969], [1.538, 5.568, 22.126], [7.86, 9.152, 18.536], [6.479, 7.401, 17.984], [6.788, 5.562, 22.131], [7.901, 7.314, 21.844], [5.373, 3.813, 21.649], [10.625, 0.314, 21.646], [1.312, 8.95, 19.987], [10.67, 5.567, 23.599], [2.395, 5.612, 18.138], [7.661, 2.342, 15.83], [4.21, 2.091, 19.021], [2.651, 7.318, 21.838], [2.653, 0.317, 21.841], [4.025, 9.352, 19.326], [6.787, 2.06, 22.132], [7.834, 2.031, 18.237], [1.535, 9.068, 22.127], [8.988, 0.291, 17.969], [5.194, 0.449, 19.543], [10.665, 9.068, 23.602], [1.538, 2.066, 22.129], [2.976, 2.067, 23.658], [10.21, 2.245, 15.037], [8.943, 7.484, 18.013], [6.479, 5.649, 19.946], [7.95, 5.541, 16.206], [5.412, 9.063, 23.6], [9.375, 3.812, 23.23], [5.418, 2.063, 23.606], [5.42, 5.567, 23.605], [8.223, 9.063, 23.665], [2.652, 3.816, 21.843], [4.004, 5.23, 19.294], [10.558, 3.731, 19.477], [10.624, 3.812, 21.644], [2.389, 8.927, 18.214], [8.653, 10.141, 15.109], [3.162, 8.773, 14.356], [8.74, 4.433, 13.816], [4.348, 7.475, 13.302], [6.606, 8.055, 15.236], [1.956, 4.32, 13.647], [4.496, 9.94, 14.195], [0.621, 6.537, 11.925], [8.672, 1.338, 14.625], [2.35, 1.95, 16.454], [3.696, 7.285, 18.012], [8.203, 1.11, 12.639], [5.434, 1.101, 12.004], [5.486, 4.18, 15.452], [10.313, 8.115, 15.669], [1.893, 9.658, 13.198]]}, "run_times": ["melt and quench of 2 cells with the learned potential PET-MAD, 64 runs (160 atoms): 2,134 to 6,205 s each on 4 vCPUs (AMD EPYC, Intel Xeon).", "r²SCAN relaxation, 126 runs (160 atoms): 122 to 906 s each on 16 vCPUs (AMD EPYC, Intel Xeon).", "HSE06 single point, 4 runs (160 atoms): 405 to 897 s each on 16 vCPUs (AMD EPYC, Intel Xeon)."]}